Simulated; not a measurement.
{"step": "Ti(CH3)2Cp2* → Ti(CH3)2(Cp)* + (Cp)*", "covered_by": "CH3*, 14 in the cell, or 7.7 a nm²", "abbreviations": {"Cp": "cyclopentadienyl, C5H5"}, "face": "C54-TiSi₂(111)", "about": "Part of a network of reactions for the thermal atomic layer deposition of TiSi2 on itself. The slab was cut from the crystal at rev-vdW-DF2's lattice (a = 4.805, b = 8.267, c = 8.541 Å), and is 6.9 Å thick, with its lowest 42% of atoms held and Si outermost. In rev-vdW-DF2 it had the lowest surface energy of 26 endings of 9 low-index faces that aren't polar, each in its smallest cell, at chemical potentials midway between those of the film's equilibria with its two neighbouring solids. In rev-vdW-DF2's tests of this slab with Cl, CO and an adatom, a finer k-mesh than the energies' moved an energy of adsorption by up to 0.01 eV (1.1%), a wider cell (where the site was the same) by 0.006 eV (0.5%), and more held layers by 0.04 eV (3.5%), where the percentages are of those energies' mean size. The film is taken to be this form of the crystal, though it may grow in another, or be amorphous.", "method": "Plane-wave PAW DFT in our DFT code. rev-vdW-DF2 made the structures and vibrations, from starts that learned potentials proposed, and r²SCAN+rVV10, optB88-vdW and RPBE are single points on those structures. optB88-vdW is close kin to rev-vdW-DF2, so their agreement shows little. RPBE has no dispersion, so it binds large fragments too weakly, to the slab and to each other. A star marks what is adsorbed. Energies are electronic, with no zero-point energy unless they say so. PET-MAD ran with D3 dispersion. The slab is Ti32Si64, with its lowest 40 atoms held, in a cell of 1.82 nm² by 27.5 Å, with a dipole correction. Its k-mesh is 2×2 shifted for structures and 2×2 shifted for energies, which are extrapolated from a Gaussian smearing of 0.2 eV. Each energy had a search for lower electronic states. rev-vdW-DF2's also tested for a magnet, and the other methods have spin only where it found one. In a bond or a structure the slab's atoms are marked (s) and the layer's (l), and z is from the slab's highest atom under the layer alone. Atoms count as bonded within 1.22 times the sum of their covalent radii plus 0.1 Å, and hollows of different stacking aren't told apart. Wavenumbers are with the slab held still, so by the reduced mass the stretch of a bond to one of its atoms is too low, by up to about half where that atom is much the lighter. The layer is held still too, so the stretch of a heavy atom's bond to one of its light atoms can be several times too low. The layer's copies are spectators, and whatever the equation names is added to them. Every structure has that same count, which stay whole on the slab but are arranged anew, and its energy is taken against the layer alone, as its own search arranged it, which needn't be the lowest way. What is added can squeeze the spectators into the rest of a small cell, which can cost more than on a wide face at this coverage. Only a metal atom that is added, bare or in a complex, may bond to spectators, and not if one of its ligands is their like. Any other bond to one counts as another species, and so as another step. Whether such a layer would form, or last at a process's temperature, isn't tested here. Each reactant and product is at its lowest found, in a cell of its own with the whole layer. But Ti(CH3)2Cp2* was sought by landing the free molecule, so a lower form may lie behind a barrier. A path may pass through such a form, and the values still count from the given one.", "the_layer_alone_in_rev-vdW-DF2": {"copies_by_their_bonds": {"C to 1 Si": 12, "C to 1 Si; H to 1 Ti": 2}, "it_rebuilds_the_face": "It moves atoms of the slab by up to about 0.9 Å."}, "search": "The learned potential PET-MAD began 64 scans, tried tops in 224 further arrangements of the spectators, and refined the lowest. DFT tried 3 of its lowest paths, and a lower one may exist. Moves between sites, of the spectators too, are taken to be faster than the step.", "known_errors": ["Against 15 barriers of small molecules on Ru, Rh, Ir and NiAl, derived from measurements (three are those of functionals that match molecular beams, one of them RPBE), the mean absolute error was 0.41 eV (46% of the mean size) in rev-vdW-DF2, 0.50 (55%) in r²SCAN+rVV10, 0.35 (39%) in optB88-vdW and 0.16 (18%) in RPBE. On average rev-vdW-DF2 put the 7 from the gas 0.56 eV (77%) too low, the 5 splittings on the surface 0.29 eV (31%) too low and the 3 recombinations 0.28 eV (22%) too high. In rev-vdW-DF2, 29 differences between them of over 0.2 eV (0.87 on average) were 58% off, and 86% had the right sign. So rev-vdW-DF2 missed our pass mark (0.2 eV and 25%, with differences under 50% off and 85% right in sign). RPBE met it. Trends between faces are barely tested. No measured case had a halogen, a precursor or a large ligand, or was on Mo or a silicide.", "In all 26 whole reactions that were checked against tabulated enthalpies (of metal halides, carbonyls and RuO₄), all four methods put the way from the gaseous precursor to the film too far uphill, by a mean 1.6 to 1.9 eV a molecule (47% to 57% of the mean size). Their spread doesn't show this error, and how it's shared among the steps is unknown.", "That check is of clean faces. Among spectators only two values were checked, water's binding among O on Ru and CO's barrier to burning among O on Rh (with 0.44 of a layer, against the measured 0.5), and the mean absolute error was 0.18 eV (20% of the mean size) in rev-vdW-DF2, 0.33 (37%) in r²SCAN+rVV10, 0.18 (21%) in optB88-vdW and 0.27 (30%) in RPBE. These are too few for a pass.", "A lower arrangement may exist. A fragment that is no step's reactant has seldom had such a start.", "Of 161 random states and tops on covered faces, a search twice as long from another seed found one lower by over 0.1 eV for 29 (18%), by 1.12 eV at most, and only a higher one for 25. It found one for 1 of the 2 that had none.", "In 14 random cases with no spin in the narrower cells, VASP's r²SCAN+rVV10 gave the saddles' heights over their two ends within 0.008 eV of this program's on average (1.0% of their mean size), and 0.04 eV at worst."], "outcome": "On the lowest proposed path DFT couldn't converge this step's saddle, so the barrier is only an estimate, which may be too high or too low. The top is no stationary point: DFT relaxed it with its reacting coordinates held where PET-MAD's path was highest, and with springs on any other bond within the adsorbate that was about to part. Its distances from the slab were held too, as a first relaxation slid away from that point or was otherwise unsound. ", "top_above_the_reactants_eV": {"clean": {"rev-vdW-DF2": 1.14, "r²SCAN+rVV10": 1.2, "optB88-vdW": 1.14, "RPBE": 1.54}}, "top_above_the_free_molecule_eV": {"clean": {"rev-vdW-DF2": 0.47, "r²SCAN+rVV10": 0.5, "optB88-vdW": 0.33, "RPBE": 1.91}}, "in_rev-vdW-DF2": {"apart": {"Ti(CH3)2Cp2*": "it lies clear of the slab"}, "at_the_top": {"bonds_to_the_slab_Å": {"C18–Si(s)": [2.09]}, "own_bonds_Å": {"Ti1–C2": 2.1, "Ti1–C6": 2.1, "C10–C12": 1.37, "C12–C14": 1.44, "C14–C16": 1.37, "C10–C18": 1.48, "C16–C18": 1.47, "Ti1–C20": 2.38, "Ti1–C22": 2.41, "C20–C22": 1.42, "Ti1–C24": 2.39, "C22–C24": 1.41, "Ti1–C26": 2.32, "C24–C26": 1.43, "Ti1–C28": 2.34, "C20–C28": 1.42, "C26–C28": 1.42}, "bader_charge_e": -0.51, "bader_charges_e": {"Ti1": 1.63, "C2": -0.47, "C6": -0.49, "C10": -0.07, "C12": -0.05, "C14": -0.06, "C16": -0.08, "C18": -0.45, "C20": -0.16, "C22": -0.13, "C24": -0.13, "C26": -0.18, "C28": -0.14}, "work_function_eV": {"the_layer_alone": 3.83, "with_it": 3.73}, "moment_of_the_cell_μB": 0.89, "wavenumbers_cm-1": "54i 16 30 36 51 56 67 72 81 94 97 110 126 127 137 164 203 236 260 290 319 333 354 376 500 508 561 567 596 598 621 700 732 775 780 785 805 811 830 832 849 866 876 882 893 961 981 1003 1009 1036 1052 1056 1076 1078 1093 1106 1125 1212 1248 1276 1352 1356 1358 1359 1373 1376 1378 1421 1425 1428 1519 2861 2882 2940 2975 2996 3009 3024 3102 3118 3127 3129 3139 3141 3151 3157 3157", "to_the_nearest_spectators_Å": ["H19–H(l) 2.08", "H17–H(l) 2.41", "H15–H(l) 2.44"]}}, "notes": ["The two faces' tops are bound in unlike ways, so their difference includes a change of path.", "In RPBE the reactant lies above the free molecule at this structure, so barriers and rates from that state mean little there."], "notes_on_the_results": {"doubts": ["Ti(CH3)2Cp2*, with the layer, moves an atom of the slab by about 0.88 Å, so it doesn't simply lie on the face as that was cut.", "The top, with the layer, moves an atom of the slab by about 1.36 Å, so it doesn't simply lie on the face as that was cut."]}, "run_times": ["a search for a fragment's layers with the learned potential PET-MAD (224 atoms): 9,991 s on 16 vCPUs (Intel Xeon).", "anneals by molecular dynamics, and relaxations with a learned potential, and not DFT (152 atoms): 114 s on one shared H100.", "relaxations with a learned potential, and not DFT (152 atoms): 2 s on one shared H100.", "rev-vdW-DF2 relaxation of a slab in our DFT code, 5 runs (152 atoms): 168 to 336 s each on 16 vCPUs (AMD EPYC, Intel Xeon).", "rev-vdW-DF2 single point on a slab in our DFT code, with a search for lower electronic states, 4 runs (152 to 181 atoms): 94 to 495 s each on 16 vCPUs (AMD EPYC, Intel Xeon).", "a search for a fragment's poses with the learned potential PET-MAD (125 atoms): 930 s on 16 vCPUs (AMD EPYC).", "a search for a step's saddles with the learned potential PET-MAD, 2 runs (125 to 181 atoms): 2,560 to 9,831 s each on 16 vCPUs (AMD EPYC).", "a search for a fragment's poses among spectators with the learned potential PET-MAD (181 atoms): 2,405 s on 16 vCPUs (Intel Xeon).", "rev-vdW-DF2 search for a saddle and its ends in our DFT code, with the learned potential PET-MAD choosing the steps, 2 runs (181 atoms): 2,292 to 12,505 s each on 16 vCPUs (AMD EPYC, Intel Xeon).", "r²SCAN+rVV10 single point on a slab in our DFT code, with a search for lower electronic states, 2 runs (152 to 181 atoms): 127 to 587 s each on 16 vCPUs (AMD EPYC, Intel Xeon).", "optB88-vdW single point on a slab in our DFT code, with a search for lower electronic states, 2 runs (152 to 181 atoms): 63 to 366 s each on 16 vCPUs (AMD EPYC, Intel Xeon).", "RPBE single point on a slab in our DFT code, with a search for lower electronic states, 2 runs (152 to 181 atoms): 47 to 273 s each on 16 vCPUs (Intel Xeon).", "rev-vdW-DF2 relaxation of a held top in our DFT code, with the learned potential PET-MAD choosing the steps, 2 runs (181 atoms): 203 to 469 s each on 16 vCPUs (AMD EPYC).", "rev-vdW-DF2 force constants of an adsorbate by finite differences in our DFT code, 5 runs (181 atoms): 2,261 to 3,554 s each on 16 vCPUs (Intel Xeon)."]}